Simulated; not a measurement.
{"formula": "LaCr2Si2C", "space_group": "P4/mmm", "property": "surface energy and work function", "of": {"face": "(1 0 0)", "termination": "half a plane of CrSi2, with LaCrC at 2.01 Å beneath it as cut"}, "method": {"name": "r²SCAN on a slab", "program": "dft", "known_error": "In our r²SCAN tests on four faces of Fe and Ni, work functions were 0.25 to 1.0 eV too low, and Fe's mean surface energy matched measurement; other magnets' are untested."}, "notes": ["The slab was started in the crystal's magnetic order, and no other was tried at the face.", "The surface stress is rough: in our test on one face of a metal, it went from 0.8 to 1.9 N/m with the mesh and the thickness.", "The moments are sizes, for each element's outermost atoms, however deep those lie. Each is within a sphere whose radius is about 0.4 of its atom's shortest bond, so a change in that bond at the face changes the value by that alone.", "The cut leaves half of one plane on each side, and a face that ends in a whole plane can have very different values.", "The cut breaks 17.9 La–Si (3.11 Å), 8.9 Cr–Cr (2.84 Å), 8.9 Cr–Si (2.51 Å), 8.9 La–Cr (3.43 Å), 4.5 Cr–C (2.01 Å) and 4.5 Si–Si (2.55 Å) bonds per nm², for the two new faces together.", "The slab is bare and stoichiometric. A learned potential (PET-OMat) chose its cut and starting positions, from which r²SCAN relaxed it. A reconstruction may have been missed, and no other thickness was tried.", "The remaining notes are on the crystal's structure and ground state.", "r²SCAN puts the magnetic metals Cr, Fe and Co too low in energy beside many of their compounds, so one that has been made can seem unstable, most of all where that element is among its competing phases.", "r²SCAN can give a metal moments that are too large, or that the real one lacks, and can choose the wrong order."], "structure": {"cell": {"a": 4.017, "c": 5.572}, "sites": [["La", "1a", 0, 0, 0], ["Cr", "2e", 0, 0.5, 0.5], ["Si", "2h", 0.5, 0.5, 0.2287], ["C", "1b", 0, 0, 0.5]], "relaxed_in": "r²SCAN", "starting_structure": "a calculated one from the Materials Project", "slab": {"atoms": 36, "thickness_A": 12.1, "surface_cell": {"a": 4.02, "b": 11.14, "gamma": 90.0}}}, "values": {"surface_energy_J_per_m2": 1.56, "work_function_eV": 4.75, "tensile_surface_stress_averaged_over_directions_N_per_m": 0.7, "outer_atoms_move_out_from_slab_middle_A": {"Cr": -0.23, "Si": 0.22}, "moment_within_spheres_of_topmost_atoms_μB": {"Cr": 1.62}, "their_moment_within_spheres_in_the_crystal_μB": {"Cr": 1.54}}, "ground_state": {"method": "r²SCAN", "program": "dft", "energy_above_hull_meV_per_atom": 26, "magnetic_order": "antiferromagnetic"}, "notes_on_the_results": {"notes": ["Another cut of this face gives 1.62 J/m², as the mean of its two sides."]}, "run_times": {"this_property": ["The learned potential PET-OMat, first guess at the structure, which DFT may not use (12 atoms): 8 s on 4 vCPUs (AMD EPYC).", "The learned potential PET-OMat, screening and relaxations of candidate slabs, 3 runs (at most 96 atoms): from 41 s (1 face) to 3.6 min (12 faces) on 16 vCPUs (AMD EPYC), summing to 5.0 min.", "r²SCAN relaxation in a fixed cell, 6 runs (spin-polarised, cell with vacuum): from 21 s (12 atoms, 81 k-points, 4 steps) to 3.6 min (48 atoms, 27 k-points, 5 steps) on 16 vCPUs, summing to 9.2 min.", "r²SCAN single point, 10 runs (spin-polarised): from 19 s (12 atoms, 196 k-points, cell with vacuum) to 3.4 min (48 atoms, 56 k-points, cell with vacuum) on 16 vCPUs (AMD EPYC), summing to 13 min.", "Together these used 7.2 vCPU-hours.", "These runs were for 6 cuts of its faces together."]}}